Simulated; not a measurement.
{"formula": "Sc8CoZn3", "space_group": "P6_3mc", "property": "electric field gradients and quadrupole couplings", "method": {"name": "r²SCAN", "program": "dft", "known_error": "In our tests on 74 crystals, 83 quadrupole couplings of various elements lay typically 10% from the measured ones, and within 25% four times in five, though small ones can be far off."}, "notes": ["The gradients are for atoms at rest. Vzz is the tensor's principal value of largest size. A coupling is the size of eQVzz/h, for the isotope's tabulated quadrupole moment Q (Stone, IAEA, INDC(NDS)-0833, 2021). A site's number counts its element's sites in the structure's order.", "The remaining notes are on the crystal's structure and ground state.", "r²SCAN puts the magnetic metals Cr, Fe and Co too low in energy beside many of their compounds, so one that has been made can seem unstable, most of all where that element is among its competing phases."], "caution": "Some of these results are doubtful; see the notes after them.", "values": {"sites": {"Sc1": {"Vzz_1e21_V_per_m2": -4.02, "asymmetry": 0.0, "Vzz_axis": "along c (towards a neighbouring Sc)", "isotope": "45Sc", "quadrupole_coupling_size_MHz": 21.4, "highest_NQR_line_MHz": 4.59}, "Sc2": {"Vzz_1e21_V_per_m2": 0.18, "asymmetry": 0.0, "Vzz_axis": "along c (towards a neighbouring Co)", "isotope": "45Sc", "quadrupole_coupling_size_MHz": 0.946, "highest_NQR_line_MHz": 0.203}, "Sc3": {"Vzz_1e21_V_per_m2": -1.73, "asymmetry": 0.79, "Vzz_axis": "at right angles to c (towards a neighbouring Co)", "isotope": "45Sc", "quadrupole_coupling_size_MHz": 9.2, "highest_NQR_line_MHz": 1.84}, "Sc4": {"Vzz_1e21_V_per_m2": -2.03, "asymmetry": 0.73, "Vzz_axis": "at 16° to its shortest bond (to Co)", "isotope": "45Sc", "quadrupole_coupling_size_MHz": 10.8, "highest_NQR_line_MHz": 2.18}, "Co": {"Vzz_1e21_V_per_m2": 3.32, "asymmetry": 0.0, "isotope": "59Co", "quadrupole_coupling_size_MHz": 33.7, "highest_NQR_line_MHz": 7.23}, "Zn": {"Vzz_1e21_V_per_m2": 2.12, "asymmetry": 0.25, "isotope": "67Zn", "quadrupole_coupling_size_MHz": 6.24, "highest_NQR_line_MHz": 1.85}}}, "structure": {"cell": {"a": 9.336, "c": 6.368}, "sites": [["Sc", "2a", 0, 0, 0], ["Sc", "2b", "1/3", "2/3", 0.091], ["Sc", "6c", 0.1736, 0.8264, 0.7776], ["Sc", "6c", 0.4659, 0.5341, 0.4734], ["Co", "2b", "1/3", "2/3", 0.7042], ["Zn", "6c", 0.1647, 0.8353, 0.2278]], "relaxed_in": "r²SCAN", "starting_structure": "a guess, made by putting other elements into another crystal's structure, and relaxing or resizing it with learned potentials"}, "ground_state": {"method": "r²SCAN", "program": "dft", "energy_above_hull_meV_per_atom": 9, "magnetic_order": "none"}, "notes_on_the_results": {"notes": ["At Co and Zn, a coarser mesh of k-points may change the gradient by up to a quarter, or by 0.04 × 10²¹ V/m² where it is small."]}, "run_times": {"this_property": ["r²SCAN single point with electric field gradients, 2 runs (24 atoms): 35 s (490 k-points) and 71 s (216 k-points) on 16 vCPUs."]}}